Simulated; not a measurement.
{"formula": "NbO2F", "space_group": "P2_12_12_1", "property": "electric field gradients and quadrupole couplings", "method": {"name": "r²SCAN", "program": "dft", "known_error": "In our tests on 74 crystals, 83 quadrupole couplings of various elements lay typically 10% from the measured ones, and within 25% four times in five, though small ones can be far off."}, "notes": ["The gradients are for atoms at rest. Vzz is the tensor's principal value of largest size. A coupling is the size of eQVzz/h, for the isotope's tabulated quadrupole moment Q (Stone, IAEA, INDC(NDS)-0833, 2021). A site's number counts its element's sites in the structure's order.", "The remaining notes are on the crystal's structure and ground state.", "In a wide-gap oxide of Ti, V, Nb, Ta, Mo or W, the gap in r²SCAN is typically 0 to 15% below the measured edge of absorption, by our tests."], "caution": "Some of these results are doubtful; see the notes after them.", "structure": {"cell": {"a": 4.714, "b": 4.986, "c": 8.808}, "sites": [["Nb", "4a", 0.2104, 0.2657, 0.1528], ["O", "4a", 0.0021, 0.6192, 0.5022], ["O", "4a", -0.0058, 0.5667, 0.1851], ["F", "4a", 0.0021, 0.0509, 0.6903]], "relaxed_in": "r²SCAN", "starting_structure": "a calculated one from the Materials Project"}, "values": {"sites": {"Nb": {"Vzz_1e21_V_per_m2": -7.06, "asymmetry": 0.09, "Vzz_axis": "at 54° to its shortest bond (to O)", "isotope": "93Nb", "quadrupole_coupling_size_MHz": 54.6, "highest_NQR_line_MHz": 9.1}, "O1": {"Vzz_1e21_V_per_m2": -1.97, "asymmetry": 0.92, "isotope": "17O", "quadrupole_coupling_size_MHz": 1.22, "highest_NQR_line_MHz": 0.327}, "O2": {"Vzz_1e21_V_per_m2": -2.23, "asymmetry": 0.69, "isotope": "17O", "quadrupole_coupling_size_MHz": 1.38, "highest_NQR_line_MHz": 0.384}, "F": {"Vzz_1e21_V_per_m2": 8.62, "asymmetry": 0.41}}}, "ground_state": {"method": "r²SCAN", "program": "dft", "energy_above_hull_meV_per_atom": 47, "magnetic_order": "none"}, "notes_on_the_results": {"notes": ["Among the atoms of Nb, Vzz lies along 4 different directions.", "By Löwdin's projections, Nb's d orbitals hold 2.91 electrons, and dxy + dx²−y² − (dxz + dyz)/2 − dz² is −0.05, with z along the axis of Vzz. These counts move charge from anions to cations, so they compare only between sites with like neighbours, and to about 0.03 electron. A positive imbalance makes Vzz more positive, but uneven p orbitals, which aren't counted, often outweigh it.", "Where the asymmetry is near 1, Vzz's sign and axis say little.", "The remaining notes are on the crystal's structure and ground state.", "The crystal's relaxation moved far from the starting structure.", "The crystal lies 47 meV per atom above another structure of this formula, one from our own calculations in space group P3_121."]}, "run_times": {"this_property": ["r²SCAN single point with electric field gradients (16 atoms, 180 k-points): 29 s on 4 vCPUs (Intel Xeon).", "r²SCAN single point (16 atoms, 180 k-points): 50 s on 4 vCPUs (Intel Xeon).", "Together these used 5.3 vCPU-minutes."]}}